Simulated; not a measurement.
{"formula": "GdAg2", "space_group": "I4/mmm", "property": "relaxed structure and ground state", "method": {"name": "PBE0", "program": "dft", "in_general": "The crystal is relaxed with density functional theory in a plane-wave PAW code, using PBE0, a hybrid functional with a quarter of exact exchange, with spin. DFT starts from a learned potential's guess (PET-MAD or PET-OMat) where that lies near the starting structure, and from the starting structure too where the guess goes far. A few collinear magnetic orders are tried wherever a moment survives, and the relaxation keeps the starting symmetry unless such an order lowers it. All this is at 0 K, for perfectly ordered crystals, without zero-point energy, spin–orbit coupling, a Hubbard U or long-range dispersion forces. Here r²SCAN relaxes each crystal first and searches its magnetic orders. PBE0 then relaxes it again on a coarser k-mesh, and its energy is corrected to the usual mesh by the change that r²SCAN shows between the two. In HSE06, where we tested it, that leaves an error of about 2 meV per atom in an insulator, and up to 20 in a metal. Where both functionals give a crystal no moments and a gap of over 0.15 eV, and r²SCAN shows that the coarser mesh displaces its structure, that is corrected in the same way."}, "notes": ["PBE0 began from r²SCAN's result, and ran on a coarser k-mesh. Its energy is corrected to the usual mesh by the change that r²SCAN shows between the two, which in a metal leaves it uncertain by 5 to 20 meV per atom."], "structure": {"cell": {"a": 3.778, "c": 9.331}, "sites": [["Gd", "2a", 0, 0, 0], ["Ag", "4e", 0, 0, 0.3275]], "relaxed_in": "PBE0", "starting_structure": "a measured one from the Crystallography Open Database", "before_relaxation": {"space_group": "I4/mmm", "cell": {"a": 3.743, "c": 9.352}, "sites": [["Gd", "2a", 0, 0, 0], ["Ag", "4e", 0, 0, 0.327]]}}, "values": {"volume_Å3_per_atom": 22.2, "density_g_per_cm3": 9.3, "formation_energy_eV_per_atom": -0.269, "band_gap_eV": 0.0, "magnetic_order": "antiferromagnetic", "net_spin_moment_μB_per_formula_unit": 0.0, "largest_atomic_spin_moment_μB": 7.14}, "measured": ["Measured at an unlisted temperature: a = 3.743 Å and c = 9.352 Å (Gignoux et al., Journal of Magnetism and Magnetic Materials, 1991; COD 1509804). The relaxed volume is 1.6% larger. In the measured cell, the relaxed fractional coordinates put every atom within 0.01 Å of its measured place."], "notes_on_the_results": {"notes": ["Relaxed GdAg₂: space group I4/mmm, 3 atoms in the primitive cell, 22.20 Å³ per atom, 9.30 g/cm³", "Neighbours: Gd has 10 Ag (2 at 3.06 and 8 at 3.12 Å) and 4 Gd at 3.78 Å. Ag has 5 Ag (4 at 3.04 and 1 at 3.22 Å) and 5 Gd (1 at 3.06 and 4 at 3.12 Å).", "Formation energy: −0.269 eV per atom, from ferromagnetic hcp Gd (space group P6_3/mmc) and fcc Ag (space group Fm-3m).", "Magnetism: antiferromagnetic, with no net moment. Spins are opposed in all of the Gd–Gd pairs at 3.78 Å and in none at 5.34 Å. The spins form alternating (110) layers, 2.7 Å apart. The moments within atomic spheres, whose radii are about 0.4 of each atom's shortest bond and so grow with it, are Gd ±7.13 μB. r²SCAN searched the magnetic orders from four collinear starts, and its best with opposed spins was then relaxed in PBE0, as were parallel spins. In PBE0 it lies 30 meV per Gd below them, give or take 60 on these k-meshes, which is too little to rank them. In r²SCAN itself, the best order with opposed spins lies 14.4 meV per Gd below parallel spins.", "r²SCAN had relaxed the crystal to 21.76 Å³ per atom.", "Band gap (PBE0): none, so it is a metal."]}, "run_times": {"this_calculation": ["r²SCAN single point, 10 runs (spin-polarised): from 4 s (3 atoms, 147 k-points) to 21 s (6 atoms, 672 k-points) on 4 vCPUs, summing to 97 s.", "r²SCAN single point (6 atoms, 1,944 k-points, spin-polarised): 9 s on 16 vCPUs (AMD EPYC).", "r²SCAN relaxation (3 atoms, 576 k-points, spin-polarised, 5 steps): 7 s on 4 vCPUs (AMD EPYC).", "r²SCAN relaxation, 2 runs (spin-polarised, 4 steps): 16 s (6 atoms, 1,944 k-points) and 20 s (3 atoms, 3,888 k-points) on 16 vCPUs.", "PBE0 single point, 4 runs (spin-polarised): from 2.2 min (6 atoms, 90 k-points) to 2.6 h (3 atoms, 512 k-points) on 16 vCPUs, summing to 5.0 h.", "PBEsol+U single point, 4 runs (spin-polarised): from 3 s (6 atoms, 3×3×3 k-mesh) to 4 s (3 atoms, 32 k-points) on 4 vCPUs (AMD EPYC), summing to 14 s.", "PBEsol+U search for the lowest filling of the orbitals, 2 runs (spin-polarised, light settings): 1 s (3 atoms, 32 k-points) and 4 s (6 atoms, 3×3×3 k-mesh) on 4 vCPUs (AMD EPYC).", "PBE0 relaxation, 2 runs (spin-polarised, 4 steps): 7.9 min (6 atoms, 90 k-points) and 3.1 h (3 atoms, 512 k-points) on 16 vCPUs (Intel Xeon).", "Together these used 131 vCPU-hours."]}}